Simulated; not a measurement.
{"formula": "Ba2Pd4InGa3", "space_group": "P-4m2", "property": "relaxed structure and formation energy", "method": {"name": "r²SCAN", "program": "dft", "known_error": "On alloys and other crystals with few anions or none in our tests, it missed measured formation enthalpies by 0.05 eV per atom and volumes by 1.5% on average. Its competing phases and elements may have used any of our builds. Put on one zero, their energies agreed within 0.13 meV per atom in nine of ten, but about one magnetic run in fifty ended in another state."}, "notes": ["A learned potential took the relaxation's first steps, and DFT finished it. No distortion of lower symmetry was looked for, except any that an order of spins or orbitals brings, so the crystal may be unstable against one.", "The hull is built from a list of measured and predicted phases of these elements, in the same method. Most of those were relaxed by a learned potential and then loosely by DFT, which in a few left the potential's cell as it was.", "In our tests the cohesive energies of 22 transition metals missed by 0.4 eV per atom on average, and a compound carries its elements' errors in proportion.", "The states at the Fermi level are averaged over about 0.1 eV.", "A label such as Pd1 counts that element's sites, in the structure's order.", "Our list of phases has no other structure of this formula, so none was compared."], "structure": {"cell": {"a": 4.552, "c": 10.64}, "sites": [["Ba", "2g", 0, 0.5, 0.2402], ["Pd", "1a", 0, 0, 0], ["Pd", "1b", 0.5, 0.5, 0], ["Pd", "2g", 0, 0.5, 0.6389], ["In", "1c", 0.5, 0.5, 0.5], ["Ga", "1d", 0, 0, 0.5], ["Ga", "2g", 0, 0.5, 0.8892]], "relaxed_in": "r²SCAN", "before_relaxation": {"source": "a calculated one from the Alexandria database", "space_group": "P-4m2", "cell": {"a": 4.599, "c": 10.699}, "sites": [["Ba", "2g", 0, 0.5, 0.2388], ["Pd", "1a", 0, 0, 0], ["Pd", "1b", 0.5, 0.5, 0], ["Pd", "2g", 0, 0.5, 0.6387], ["In", "1c", 0.5, 0.5, 0.5], ["Ga", "1d", 0, 0, 0.5], ["Ga", "2g", 0, 0.5, 0.8872]]}}, "values": {"formation_energy_eV_per_atom": -0.694, "energy_above_hull_meV_per_atom": 55, "cohesive_energy_eV_per_atom": 3.83, "band_gap_eV": 0.0, "states_at_fermi_level_per_eV_per_atom": 0.54, "unenhanced_sommerfeld_coefficient_mJ_per_K2_per_mol_of_atoms": 1.27, "density_g_per_cm3": 7.72, "volume_Å3_per_atom": 22.04, "magnetic_order": "none", "dimensions_of_bonding": 3, "is_polar": false, "nearest_neighbours_Å": {"Pd–Ga": 2.56, "Pd–In": 2.71, "Ba–Pd": 3.42}, "neighbours": {"Ba": "8 Pd (4 at 3.42 and 4 at 3.47 Å), 6 Ga (4 at 3.50 and 2 at 3.58 Å) and 2 In at 3.58 Å", "Pd1 and Pd2": "4 Ga at 2.56 Å, 4 Pd at 3.22 Å and 4 Ba at 3.42 Å", "Pd3": "3 Ga (1 at 2.66 and 2 at 2.71 Å), 2 In at 2.71 Å and 4 Ba at 3.47 Å", "In": "4 Pd at 2.71 Å, 4 Ga at 3.22 Å and 4 Ba at 3.58 Å [distorted cuboctahedron]", "Ga1": "4 Pd at 2.71 Å, 4 In at 3.22 Å and 4 Ba at 3.58 Å [distorted cuboctahedron]", "Ga2": "5 Pd (4 at 2.56 and 1 at 2.66 Å) and 4 Ba at 3.50 Å"}, "shortest_distances_of_other_pairs_Å": {"Ga–Ga": 3.99}, "lowest_mixture_of_other_formulas": [{"formula": "BaPd3Ga2", "space_group": "Imma", "share_of_atoms": 0.6, "formation_energy_eV_per_atom": -0.776, "structure_is_from": "our own calculations"}, {"formula": "BaPd2Ga2", "space_group": "P2_1/c", "share_of_atoms": 0.25, "formation_energy_eV_per_atom": -0.739, "structure_is_by_analogy": true}, {"formula": "BaIn2", "space_group": "Imma", "share_of_atoms": 0.15, "formation_energy_eV_per_atom": -0.655, "structure_is_from": "the Materials Project"}], "energy_above_that_mixture_meV_per_atom": 55}, "notes_on_the_results": {"notes": ["The formation energy is relative to bcc Ba, fcc Pd (ferromagnetic in r²SCAN, unlike the real metal; the moments lower that metal by about 10 meV per Pd atom), tetragonal In and α-Ga.", "No lower state came from starting with parallel spins."]}, "run_times": {"relaxation_and_ground_state": ["The learned potential PET-MAD, first guess at the structure, which DFT may not use (10 atoms): 9 s on 4 vCPUs (AMD EPYC).", "r²SCAN single point, 5 runs (10 atoms): from 13 s (144 k-points, light settings) to 26 s (144 k-points, spin-polarised, light settings) on 4 vCPUs (AMD EPYC), summing to 1.9 min.", "r²SCAN relaxation (10 atoms, 192 k-points, 5 steps): 7 s on 16 vCPUs (AMD EPYC).", "r²SCAN single point with band energies (10 atoms, 196 k-points, bands at 121 k-points): 17 s on 16 vCPUs (AMD EPYC).", "Together these used 15 vCPU-minutes."]}}